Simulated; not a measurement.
{"formula": "Ag4FeF8", "space_group": "C2/m", "property": "orbital make-up of the electronic states", "method": {"name": "r²SCAN+U (U = 2.5 eV on Fe), with Löwdin's projections of the states", "program": "our DFT code", "known_error": "In our tests on eleven compounds of Cr to Ni, VASP's U, which acts on other orbitals than our DFT code's, gave the d states 1 to 9 points more of the valence edge, in one made the lowest empty state another band's, and moved the d states' centre up by up to 0.4 eV and the anion's p down by up to 0.6 in the five where those were compared, while another choice of orbitals often changes a share by 10 to 60% of itself."}, "notes": ["Our DFT code projects the states on free atoms' orbitals, made orthogonal by Löwdin's method, and our own script averages over energy, so counts and shares are approximate.", "A shell's centre is the mean energy of the middle 80% of its filled states, over all its element's atoms, and its marks are the means around their 10% and 90% points. Its count includes its share of the bonds, so a formally empty shell has one too.", "What a shell has below the lowest energy that is counted, as in the 2s bands of N, O and F, is left out, so its count can be short.", "Energies are from the Fermi level, and states are counted down to −12 eV. A shell may have gaps between its marks, so its centre is a mean and needn't be a level. Weight in a distant band can pull a mark far out, and the centre too.", "The U lowers the filled states of the shell that it acts on and raises the empty ones, so these figures depend on its size.", "Densities of states are of both spins, and are converged to about 5%, except beside narrow peaks and in dips. Those at the Fermi level are averaged over about 0.1 eV, so beside a steep edge they take in its tail.", "The rest of the states lies in shells that aren't named, such as most elements' outer s, or in no orbital, as between the atoms. Most metals' empty p shells aren't projected on, so their neighbours' counts and shares take in part of that weight.", "The remaining notes are on the crystal's structure and ground state.", "r²SCAN+U can choose the wrong magnetic order, or give one to a crystal that really has none."], "caution": "The crystal's structure or ground state is in some doubt; see the notes after the results.", "structure": {"cell": {"a": 11.165, "b": 7.094, "c": 6.591, "beta": 124.68}, "sites": [["Ag", "4e", 0.25, 0.25, 0], ["Ag", "4f", 0.25, 0.25, 0.5], ["Fe", "2a", 0, 0, 0], ["F", "4i", 0.2145, 0, 0.2093], ["F", "4i", 0.2551, 0, 0.709], ["F", "8j", 0.0032, 0.1937, 0.7973]], "relaxed_in": "r²SCAN+U (U = 2.5 eV on Fe)", "starting_structure": "a calculated one from the Alexandria database"}, "values": {"filled_shells": {"Ag 4d": {"electrons_per_atom": 9.8, "centre_eV": -1.73, "lower_mark_eV": -3.9, "upper_mark_eV": -0.7}, "Fe 3d": {"electrons_per_atom": 5.5, "centre_eV": -7.02, "lower_mark_eV": -8.1, "upper_mark_eV": -3.2}, "F 2p": {"electrons_per_atom": 5.7, "centre_eV": -4.17, "lower_mark_eV": -5.8, "upper_mark_eV": -1.8}}, "states_at_the_fermi_level_per_eV_per_atom": 0.2, "mean_states_per_eV_per_atom_in_ranges_from_the_fermi_level": {"−1.5 to 0 eV": 1.04, "−0.3 to 0 eV": 0.38, "0 to 0.3 eV": 0.23, "0 to 1.5 eV": 0.051}, "shares_at_the_fermi_level_percent": {"Ag 4d": 66, "F 2p": 31, "the rest": 3}, "states_at_the_fermi_level_per_eV_per_atom_of_its_element": {"Ag 4d": 0.44, "Fe 3d": 0.004, "F 2p": 0.1}}, "ground_state": {"method": "r²SCAN+U", "program": "our DFT code", "energy_above_hull_meV_per_atom": 81, "magnetic_order": "ferromagnetic", "kind_of_order_is_decided_in_this_method": false}, "notes_on_the_results": {"notes": ["Within 1.5 eV of the Fermi level the density of states, per eV and atom and averaged over about 0.1 eV, is highest (3.31) at −1.45 eV. It stays above half of that from −2.08 to −1.27 eV, which reaches beyond those 1.5 eV. Within 1.5 eV of the Fermi level it is lowest (0.000) at +1.10 eV.", "The remaining notes are on the crystal's structure and ground state.", "The magnetic order is undecided, since the lowest states are too close to rank with confidence.", "The electrons with a U may settle in several states, and this is the lowest that a search found in this cell.", "The ground state's Fermi level lies about 0.5 eV below a gap of about 1.3 eV, with 1 hole between them for every 13 atoms.", "The crystal comes out as a metal with its U, which suits insulators: a U favours moments, and an order of charges or orbitals that would open a gap can be missed."]}, "run_times": {"this_property": ["Our DFT code, r²SCAN+U single point with density of states (13 atoms, 7×7×7 k-mesh, 12×12×12 k-mesh for the density of states, spin-polarised): 1.9 min on 16 vCPUs (AMD EPYC)."]}}